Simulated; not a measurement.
{"formula": "RbMnSeCl6", "space_group": "P1", "property": "relaxed structure and formation energy", "method": {"name": "r²SCAN+U+rVV10 (U = 1.7 eV on Mn)", "program": "dft", "known_error": "On oxides and halides with a U in our tests, it missed measured formation enthalpies by 0.03 eV per atom and volumes by 2% on average. Its competing phases and elements may have used any of our builds. Put on one zero, their energies agreed within 0.13 meV per atom in nine of ten, but about one magnetic run in fifty ended in another state."}, "notes": ["A learned potential took the relaxation's first steps, and DFT finished it. No distortion of lower symmetry was looked for, except any that an order of spins or orbitals brings, so the crystal may be unstable against one.", "The hull is built from a list of measured and predicted phases of these elements, in the same method. Most of those were relaxed by a learned potential and then loosely by DFT, which in a few left the potential's cell as it was.", "The energies of the metals with a U, and of O₂, F₂ and Cl₂, each have a shift that is fitted to measured formation enthalpies.", "A label such as Cl1 counts that element's sites, in the structure's order.", "The formation energy is relative to bcc Rb, Mn's fitted energy, trigonal Se and Cl₂'s fitted energy.", "Our list of phases has no other structure of this formula, so none was compared.", "In our tests on five chlorides and bromides, the gap in r²SCAN with a U was up to 1.5 eV too narrow.", "r²SCAN+U+rVV10 can choose the wrong magnetic order, or give one to a crystal that really has none."], "caution": "Some of these results are doubtful; see the notes after them.", "structure": {"cell": {"a": 5.792, "b": 6.796, "c": 6.821, "alpha": 99.77, "beta": 90.56, "gamma": 102.97}, "sites": [["Rb", "1a", 0, 0, 0], ["Mn", "1a", 0.7956, 0.3853, 0.6931], ["Se", "1a", 0.7516, 0.7843, 0.4267], ["Cl", "1a", 0.5174, 0.1343, 0.7842], ["Cl", "1a", 0.4728, 0.8472, 0.2327], ["Cl", "1a", 0.5541, 0.4123, 0.4243], ["Cl", "1a", 0.9524, 0.4768, 1.008], ["Cl", "1a", 0.9987, 0.1276, 0.4931], ["Cl", "1a", 1.0811, 0.6503, 0.6137]], "relaxed_in": "r²SCAN+U+rVV10 (U = 1.7 eV on Mn)", "before_relaxation": {"source": "a calculated one from the Alexandria database", "space_group": "P1", "cell": {"a": 6.76, "b": 6.891, "c": 7.133, "alpha": 98.69, "beta": 94.55, "gamma": 107.11}, "sites": [["Rb", "1a", 0, 0, 0], ["Mn", "1a", 0.5717, 0.3243, 0.5977], ["Se", "1a", 0.5773, 0.7548, 0.3188], ["Cl", "1a", 0.2931, 0.0682, 0.6259], ["Cl", "1a", 0.3774, 0.7571, 0.0497], ["Cl", "1a", 0.3918, 0.3658, 0.3216], ["Cl", "1a", 0.7324, 0.3262, 0.8826], ["Cl", "1a", 0.7693, 0.1115, 0.3952], ["Cl", "1a", 0.7995, 0.6463, 0.6007]]}}, "values": {"formation_energy_eV_per_atom": -1.115, "energy_above_hull_meV_per_atom": 157, "band_gap_eV": 0.34, "gap_is_direct": false, "least_direct_gap_eV": 0.37, "density_g_per_cm3": 2.79, "volume_Å3_per_atom": 28.62, "magnetic_order": "ferromagnetic", "kind_of_order_is_decided_in_this_method": false, "net_moment_μB_per_formula_unit": 4.0, "dimensions_of_bonding": 3, "is_polar": true, "nearest_neighbours_Å": {"Mn–Cl": 2.24, "Se–Cl": 2.24, "Rb–Cl": 3.3}, "neighbours": {"Rb": "9 Cl at 3.30 to 3.71 Å and 1 Se at 3.64 Å [1 more Se at 4.06 Å]", "Mn": "5 Cl at 2.24 to 2.54 Å", "Se": "4 Cl at 2.24 to 2.69 Å and 1 Rb at 3.64 Å", "Cl1 and Cl4": "1 Mn at 2.24 to 2.25 Å and 2 Rb at 3.30 to 3.51 Å", "Cl2": "1 Se at 2.24 Å and 2 Rb at 3.49 and 3.58 Å", "Cl3": "1 Mn at 2.35 Å and 1 Se at 2.53 Å (Mn–Cl–Se 94°)", "Cl5": "1 Se at 2.41 Å, 1 Mn at 2.54 Å (Se–Cl–Mn 113°) and 2 Rb at 3.33 and 3.71 Å", "Cl6": "1 Mn at 2.30 Å, 1 Se at 2.69 Å (Mn–Cl–Se 91°) and 1 Rb at 3.35 Å"}, "shortest_distances_of_other_pairs_Å": {"Rb–Mn": 3.98}, "lowest_mixture_of_other_formulas": [{"formula": "Rb2SeCl6", "space_group": "Fm-3m", "share_of_atoms": 0.5, "formation_energy_eV_per_atom": -1.333, "structure_is_from": "the Materials Project"}, {"formula": "MnCl2", "space_group": "R-3m", "share_of_atoms": 0.333, "formation_energy_eV_per_atom": -1.635, "structure_is_from": "the Materials Project"}, {"formula": "SeCl4", "space_group": "C2/c", "share_of_atoms": 0.111, "formation_energy_eV_per_atom": -0.433, "structure_is_from": "the Materials Project"}, {"formula": "Se3Cl2", "space_group": "P2_1/c", "share_of_atoms": 0.056, "formation_energy_eV_per_atom": -0.228, "structure_is_by_analogy": true}], "energy_above_that_mixture_meV_per_atom": 157}, "notes_on_the_results": {"notes": ["Another state ties with parallel spins, which are shown by convention.", "The crystal's relaxation moved far from the starting structure.", "Through its 5 Cl, Mn shares an edge with 1 Se, and a corner with 1 Se. Through its 4 Cl, Se shares an edge with 1 Mn, and a corner with 1 Mn. That count leaves out Rb.", "The magnetic order is undecided, since the lowest states are too close to rank with confidence.", "Occupations of the d shells' natural orbitals, out of 1 for each spin, with U = 1.7 eV on Mn: Mn, majority 1.00 × 3, 0.99, 0.64 and minority 0.26, 0.10, 0.08, 0.07, 0.06.", "The electrons with a U may settle in several states, and this is the lowest that a search found in this cell.", "The band gap is indirect, from a point near k = (−0.47, 0.14, 0.35) to the zone-boundary point k = (0.5, −0.5, 0). Both edges of the gap belong to the majority spin. The least direct gap within one spin lies at a point near k = (−0.31, 0.3, 0.18). Here k is in the reciprocal axes of the conventional cell."]}, "run_times": {"relaxation_and_ground_state": ["The learned potential PET-OMat, first guess at the structure, which DFT may not use (9 atoms): 7 s on 4 vCPUs (Intel Xeon).", "r²SCAN+U+rVV10 single point, 4 runs (9 atoms, spin-polarised): from 22 s (24 k-points, light settings) to 39 s (36 k-points) on 4 vCPUs (Intel Xeon), summing to 2.0 min.", "r²SCAN+U+rVV10 single point, 20 runs (spin-polarised): from 6 s (18 atoms, 24 k-points, light settings) to 45 s (9 atoms, 192 k-points) on 16 vCPUs, summing to 6.0 min.", "r²SCAN+U+rVV10 search for the lowest filling of the orbitals, 2 runs (9 atoms, spin-polarised, light settings): 34 s (12 k-points) and 36 s (8 k-points) on 4 vCPUs (Intel Xeon).", "r²SCAN+U+rVV10 relaxation, 2 runs (9 atoms, spin-polarised): 21 s (80 k-points, 2 steps) and 1.8 min (64 k-points, 18 steps) on 16 vCPUs (Intel Xeon).", "r²SCAN+U+rVV10 single point with band energies, 2 runs (9 atoms, 180 k-points, spin-polarised): 34 s (bands at 260 k-points) and 38 s (bands at 39 k-points) on 16 vCPUs (Intel Xeon).", "Together these used 2.7 vCPU-hours."]}}